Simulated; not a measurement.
{"formula": "Bi7Ta3O18", "space_group": "C2/m", "property": "large polarons", "method": {"name": "r²SCAN, by Fröhlich's model and Feynman's solution of it, from the band masses, the Born charges and the vibrations at Γ", "program": "dft", "known_error": "In our tests on six simple semiconductors and halides, the electrons' coupling lay within 20% of the value that follows from measurements in five (listed by Devreese, arXiv:cond-mat/0004497) and was half of it in CuCl (whose measured phonon we took from memory), and holes, edges of d or f bands and compounds of Pb, Bi or Po weren't tested."}, "notes": ["The values leave out spin–orbit coupling.", "The remaining notes are on the crystal's structure and ground state.", "With spin–orbit coupling a gap in r²SCAN is usually too narrow, so it needn't be nearer the real one than the gap without."], "caution": "The crystal's structure or ground state is in some doubt; see the notes after the results.", "values": {"electron_frohlich_coupling": null, "electron_polaron_binding_meV": null, "electron_polaron_mass_m_e": null, "hole_frohlich_coupling": null, "hole_polaron_binding_meV": null, "hole_polaron_mass_m_e": null, "mean_longitudinal_polar_phonon_meV": null}, "structure": {"cell": {"a": 32.29, "b": 7.612, "c": 6.66, "beta": 93.68}, "sites": [["Bi", "4i", 0.0514, 0, 0.1481], ["Bi", "4i", 0.1467, 0, 0.8189], ["Bi", "4i", 0.2482, 0, 0.5236], ["Bi", "4i", 0.3387, 0, 0.1873], ["Bi", "4i", 0.4441, 0, 0.9041], ["Bi", "8j", 0.1454, 0.2476, 0.3386], ["Ta", "4e", 0.25, 0.25, 0], ["Ta", "8j", 0.0563, 0.2498, 0.6154], ["O", "4h", 0, 0.2228, 0.5], ["O", "4i", 0.0686, 0, 0.5549], ["O", "4i", 0.1159, 0, 0.1639], ["O", "4i", 0.1689, 0, 0.5078], ["O", "4i", 0.2652, 0, 0.9594], ["O", "4i", 0.3169, 0, 0.5115], ["O", "4i", 0.3811, 0, 0.9289], ["O", "4i", 0.4516, 0, 0.3316], ["O", "8j", 0.0515, 0.1981, 0.8923], ["O", "8j", 0.0719, 0.2887, 0.3142], ["O", "8j", 0.1191, 0.2904, 0.642], ["O", "8j", 0.1902, 0.2038, 0.921], ["O", "8j", 0.2396, 0.2012, 0.2851]], "relaxed_in": "r²SCAN", "starting_structure": "a calculated one from the Materials Project"}, "ground_state": {"method": "r²SCAN", "program": "dft", "energy_above_hull_meV_per_atom": 4, "magnetic_order": "none"}, "notes_on_the_results": {"notes": ["A vibration at Γ is too near zero to tell whether the crystal would distort. It lies at 15i cm⁻¹, and its kinetic energy is 45% Bi, 28% O and 27% Ta. The model can't be solved with that vibration. ε∞, which doesn't depend on the vibrations, is 5.73.", "The remaining notes are on the crystal's structure and ground state.", "The ground state's band edges weren't searched for again with spin–orbit coupling, so its gap with that may be too wide.", "Without spin–orbit coupling, a wide gap in r²SCAN of an oxide of Bi is typically within about 10% of the measured edge of absorption."]}, "run_times": {"this_property": ["r²SCAN DFPT Γ-point phonons, permittivity and Born charges with their ground state (56 atoms, 25 k-points, further k-points of its own for the field's response): 9.6 min on 16 vCPUs (AMD EPYC).", "r²SCAN single point with band energies, 2 runs (56 atoms, 12 k-points): 79 s (bands at 105 k-points) and 2.0 min (bands at 196 k-points) on 16 vCPUs (AMD EPYC).", "Together these used 3.4 vCPU-hours."]}}